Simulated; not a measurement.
{"formula": "GdTiO3", "space_group": "Pnma", "property": "vacancy", "of": {"defect": "Ti vacancy", "charge": 0}, "method": {"name": "r²SCAN+U (U = 1.4 eV on Ti) supercell, relaxed in a fixed cell", "program": "dft"}, "notes": ["It is in a ferrimagnetic supercell of 80 atoms that repeats every 10.8 Å.", "With a U, the energy of elemental Ti has a shift that is fitted to measured formation enthalpies.", "In the compound the chemical potential of Ti is at most its element's, and wherever it is lower, the vacancy costs less by as much.", "Only the neutral defect was calculated, though in a crystal with a gap a charged one may cost less.", "The remaining notes are on the crystal's structure and ground state.", "In our tests on oxides, the gap in r²SCAN with a U missed measured ones by 0.5 eV on average, and was about as often too wide as too narrow.", "r²SCAN+U can choose the wrong magnetic order, or give one to a crystal that really has none."], "caution": "The crystal's structure or ground state is in some doubt; see the notes after the results.", "structure": {"cell": {"a": 5.747, "b": 7.658, "c": 5.39}, "sites": [["Gd", "4c", 0.0733, 0.25, 0.4778], ["Ti", "4a", 0, 0, 0], ["O", "4c", 0.4643, 0.25, 0.6157], ["O", "8d", 0.1921, 0.5551, 0.6933]], "relaxed_in": "r²SCAN+U (U = 1.4 eV on Ti)", "starting_structure": "a calculated one from the Materials Project"}, "values": {"formation_energy_with_its_atom_put_in_its_element_eV": 2.7, "element_as": "Ti's fitted energy", "change_of_net_moment_muB": 4.0}, "ground_state": {"method": "r²SCAN+U", "program": "dft", "energy_above_hull_meV_per_atom": 0, "magnetic_order": "ferrimagnetic"}, "notes_on_the_results": {"notes": ["Relaxing moves the nearest atoms: 6 O by 0.07 to 0.26 Å outwards.", "The crystal's gap in r²SCAN+U is 1.10 eV, and the vacancy leaves no level deep in it, and no free electrons or holes. Its empty levels lie down to about 0.2 eV under the conduction band.", "If Ti's charge in the crystal is +3, as was assumed, its vacancy leaves three holes. A U can hold them on single atoms, so relaxations were started with them on chosen atoms, and with none chosen. In the lowest, they go mainly to 2 Ti at 3.9 Å and 1 Ti at 5.5 Å from the empty site. The moment within those atoms' spheres is 0.1 μB, against 0.7 in the crystal. Of the three starts, one ended in that state. The start on 2 Ti at 3.8 Å and 1 Ti at 3.9 Å ended with them on 2 Ti at 3.8 Å and 1 Ti at 3.9 Å, 0.19 eV higher. The start on 2 Ti at 3.8 Å and 1 Ti at 5.4 Å ended with them on 2 Ti at 3.8 Å and 1 Ti at 5.4 Å, 0.22 eV higher. No start put a lone hole on a single anion. Other placements may be lower.", "A learned potential (PET-OMat) gave DFT its first guess, and found no other low minimum by pushing the atoms around this vacancy. Three further starting structures for DFT had a new bond or two between the vacancy's anions. Those gave no clearly lower form. Also relaxed: the same site from a starting structure with bonded anions, 0.03 eV higher (its largest move is Gd's 0.32 Å); the same site from a starting structure with bonded anions, 0.10 eV higher (its largest move is Gd's 0.27 Å).", "The remaining notes are on the crystal's structure and ground state.", "The lowest calculated mixture of competing phases rests on the fitted energy of Ti, with which that metal's compounds are usually off by 0.1 eV for each of its atoms, and seldom by over 0.3. Alloys and other metal-rich compounds of Ti are left out in r²SCAN+U, and one of them might lower the mixture."]}, "run_times": {"this_property": ["The learned potential PET-OMat, relaxations of a supercell with a vacancy (79 atoms, 1 defect position): 70 s on 16 vCPUs (AMD EPYC).", "r²SCAN+U relaxation in a fixed cell, 15 runs (8 k-points, spin-polarised): from 72 s (80 atoms, 5 steps) to 11 min (79 atoms, 17 steps) on 16 vCPUs (AMD EPYC), summing to 99 min.", "r²SCAN+U single point, 2 runs (20 atoms, spin-polarised): 20 s (32 k-points) and 28 s (64 k-points) on 4 vCPUs (AMD EPYC).", "r²SCAN+U single point, 3 runs (79 atoms, 16 k-points, spin-polarised): 64 s to 2.4 min each on 16 vCPUs (AMD EPYC), summing to 5.8 min.", "Together these used 28 vCPU-hours.", "Its runs, timed or not, include those on the perfect crystal, but not any shared ones behind its element's energy."]}}